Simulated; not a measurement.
{"formula": "Zr2PdPtAl2", "space_group": "P-6m2", "property": "Bader charges", "method": {"name": "r²SCAN, with Bader's analysis of the density", "program": "our DFT code", "known_error": "In our tests on over 100 crystals, our DFT code's and VASP's mean charges of an element differed by 0.01 e in the median, and by about 0.3 e at most, in perchlorates, where our DFT code's match a calculation with all the electrons."}, "notes": ["Sites are numbered by element in the order of the structure's list, and are given only where an element's atoms differ by 0.05 e or more.", "A Bader charge is not an oxidation state: in a salt it's usually smaller, and in an alloy it also counts how the atoms share the space.", "Our own script averages the atoms' charges, and gives any maximum of the density on a bond between two like atoms of a non-metal or metalloid to those atoms.", "Electrons between the atoms, as in an electride, count as an atom's unless the density has a maximum there.", "The values leave out spin–orbit coupling."], "values": {"mean_charges_e": {"Zr": 1.34, "Pd": -2.1, "Pt": -2.91, "Al": 1.16}, "charges_of_unlike_sites_e": {"Al1": 1.34, "Al2": 0.99}, "mean_basin_volumes_Å3": {"Zr": 14.4, "Pd": 24.9, "Pt": 29.2, "Al": 10.1}}, "structure": {"cell": {"a": 4.538, "c": 5.784}, "sites": [["Zr", "2g", 0, 0, 0.2513], ["Pd", "1c", "1/3", "2/3", 0], ["Pt", "1f", "2/3", "1/3", 0.5], ["Al", "1d", "1/3", "2/3", 0.5], ["Al", "1e", "2/3", "1/3", 0]], "relaxed_in": "r²SCAN", "starting_structure": "a calculated one from the Open Quantum Materials Database"}, "ground_state": {"method": "r²SCAN", "program": "our DFT code", "energy_above_hull_meV_per_atom": 89, "magnetic_order": "none"}, "run_times": {"this_property": ["Our DFT code, r²SCAN single point with Bader charges (6 atoms, 1,089 k-points): 23 s on 4 vCPUs (AMD EPYC)."]}}